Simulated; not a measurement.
{"formula": "Ca3AuIn3Sn2", "space_group": "P-62m", "property": "band gap", "method": {"name": "HSE06, without phonons or spin–orbit coupling", "program": "dft", "known_error": "In our tests HSE06 closed several narrow gaps, of up to 0.3 eV, and an optical one of 0.75 eV. A zero can also be false where the real crystal has a lower symmetry."}, "structure": {"cell": {"a": 7.665, "c": 4.587}, "sites": [["Ca", "3f", 0.4062, 0, 0], ["Au", "1a", 0, 0, 0], ["In", "3g", 0.761, 0, 0.5], ["Sn", "2d", "1/3", "2/3", 0.5]], "relaxed_in": "r²SCAN", "starting_structure": "a guess, made by putting other elements into a known structure and scaling its cell"}, "values": {"band_gap_eV": 0.0, "band_gap_with_spin_orbit_eV": null}, "ground_state": {"method": "r²SCAN", "program": "dft", "energy_above_hull_meV_per_atom": 0, "band_gap_eV": 0.0, "band_gap_with_spin_orbit_eV": 0.0, "magnetic_order": "none"}, "notes_on_the_results": {"notes": ["HSE06 with spin–orbit coupling wasn't run, since so plain a metal would have no gap with it either."]}, "run_times": {"this_property": ["HSE06 single point with band energies (9 atoms, 96 k-points, bands at 5 k-points): 44 s on 16 vCPUs (AMD EPYC)."]}}